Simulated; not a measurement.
{"series": "Selective deposition: Mn(EtCp)₂ [bis(ethylcyclopentadienyl)manganese] on each surface", "what_changes": "the surface", "about": "These values are gathered from the members' own records, and the series may have further members that aren't given here. A pair of members is compared in the methods that have both. The methods disagree on it if two put it in opposite orders, each by more than any stated margin, and it's otherwise too close to tell if one is within that margin. Signs are counted likewise. A percentage is null where the mean size is within the margin. Agreement between methods doesn't show that they're right.", "quantities": [{"quantity": "the whole molecule's adsorption energy, in eV"}, {"quantity": "the energy of the fastest reaction's top, from the reactants, in eV", "methods_and_checks": ["Plane-wave PAW DFT on slabs in the DFT code. Learned potentials proposed the structures, r²SCAN+rVV10 converged them, and any other method is a single point on those. Energies have no zero-point terms. The fastest of the searched reactions is taken for each member, by transition-state theory at 250 °C and 10 Pa, so its sort can change along the series. No rate can exceed the gas's collisions with a site. A star marks what is bound to the surface, and an amorphous face is one small patch, whose sites may not be typical. A product can fall back until its by-product leaves, or until a further step uses it up, which is assumed to take a second. An H atom that splits off an arriving molecule on a metal is assumed not to return. This method's transition states missed our check against measurements: r²SCAN+rVV10 put 18 of 19, mostly of small molecules on silicon and metals, lower against the gas than experiments do, and was off by 0.38 eV on average (76% of their mean size, or 3.7 decades in a rate at 250 °C), and rev-vdW-DF2 by 0.30 eV (59%). A second check judged r²SCAN+rVV10's mean errors by pass marks that we fixed beforehand. Its measurements are mostly of small molecules, and its desorptions mostly of weakly bound ones, near 200 K. The 55 free-energy barriers to desorption from metals were 22% off, mostly too high, which passes, but is no better than guessing one value for all (rev-vdW-DF2 was 30% off, mostly too low, and misses). Without Au and Ag r²SCAN+rVV10's error is 32%, which would miss. The 31 on bare oxides and graphite were 18% off, which passes (rev-vdW-DF2 was 29% off, and misses). The 20 prefactors of desorption were 1.5 decades off, mostly too high, which only just passes, but is no better than guessing one value for all. The 16 free-energy barriers to a first reaction on metals were 26% off, mostly too low, which misses (rev-vdW-DF2 was 26% off, mostly too low, and misses). The 14 free-energy barriers to a layer's decomposition on metals were 51% off, mostly too high, which misses, and is no better than guessing one value for all (rev-vdW-DF2 was 50% off, and misses). The worst was four times too high, in a perfect layer that left its fragments no free site, and 3 more layers gave no value. The 10 chances that a precursor reacts at a collision were 4.2 decades off, too high in 8, which misses, and is no better than guessing one value for all (rev-vdW-DF2 was 4.0 decades off, too high in 8, and misses). About half of those references are our estimates from the dose that saturates a face, whereas the calculation is for its best site. The 12 chances that H₂ or CH₄ reacts at a collision with a metal were 1.6 decades off, too high in 12, which passes (rev-vdW-DF2 was 1.0 decades off, too high in 10, and passes). The 43 full layers' densities were 27% off, which misses. On metals the outcome was right for 42 of 43 molecules that react on heating, and 18 of 27 that leave whole, which misses. Another 5 of its slowest cases hadn't ended. No rate was checked for a precursor of Mo, Ru or Hf, on a native oxide, or for any precursor on a layer. These are calculated steps on ideal slabs, and no forecast of whether or where a film grows, even where the methods agree. A rule that we built on such steps called 22 of 50 published cases of selective deposition rightly (44%), where always saying “no selectivity” gets 25."], "members": [{"member": "bare Ru(0001)", "note": "Mn(EtCp)₂ → C₁₄H₁₇Mn* + H*, by C–H scission. In its product's settled form a further bond (Mn–C) is 162% longer than in the gas, and so has all but parted. The bound molecule comes within 2.0 Å of its periodic image, so its energy includes that contact. The bound molecule has a bond far longer than in the gas (Mn–C, by 64%), so it's only loosely called whole. Its binding, and the barriers that count from it, are those of a molecule that has already opened or partly come apart. ", "r²SCAN+rVV10": -4.28, "rev-vdW-DF2": -4.0, "optB88-vdW": -3.77}]}, {"quantity": "the fastest reaction's barrier from the bound molecule, in eV", "methods_and_checks": ["Plane-wave PAW DFT on slabs in the DFT code. Learned potentials proposed the structures, r²SCAN+rVV10 converged them, and any other method is a single point on those. Energies have no zero-point terms. The fastest of the searched reactions is taken for each member, by transition-state theory at 250 °C and 10 Pa, so its sort can change along the series. No rate can exceed the gas's collisions with a site. A star marks what is bound to the surface, and an amorphous face is one small patch, whose sites may not be typical. A product can fall back until its by-product leaves, or until a further step uses it up, which is assumed to take a second. An H atom that splits off an arriving molecule on a metal is assumed not to return. This method's transition states missed our check against measurements: r²SCAN+rVV10 put 18 of 19, mostly of small molecules on silicon and metals, lower against the gas than experiments do, and was off by 0.38 eV on average (76% of their mean size, or 3.7 decades in a rate at 250 °C), and rev-vdW-DF2 by 0.30 eV (59%). A second check judged r²SCAN+rVV10's mean errors by pass marks that we fixed beforehand. Its measurements are mostly of small molecules, and its desorptions mostly of weakly bound ones, near 200 K. The 55 free-energy barriers to desorption from metals were 22% off, mostly too high, which passes, but is no better than guessing one value for all (rev-vdW-DF2 was 30% off, mostly too low, and misses). Without Au and Ag r²SCAN+rVV10's error is 32%, which would miss. The 31 on bare oxides and graphite were 18% off, which passes (rev-vdW-DF2 was 29% off, and misses). The 20 prefactors of desorption were 1.5 decades off, mostly too high, which only just passes, but is no better than guessing one value for all. The 16 free-energy barriers to a first reaction on metals were 26% off, mostly too low, which misses (rev-vdW-DF2 was 26% off, mostly too low, and misses). The 14 free-energy barriers to a layer's decomposition on metals were 51% off, mostly too high, which misses, and is no better than guessing one value for all (rev-vdW-DF2 was 50% off, and misses). The worst was four times too high, in a perfect layer that left its fragments no free site, and 3 more layers gave no value. The 10 chances that a precursor reacts at a collision were 4.2 decades off, too high in 8, which misses, and is no better than guessing one value for all (rev-vdW-DF2 was 4.0 decades off, too high in 8, and misses). About half of those references are our estimates from the dose that saturates a face, whereas the calculation is for its best site. The 12 chances that H₂ or CH₄ reacts at a collision with a metal were 1.6 decades off, too high in 12, which passes (rev-vdW-DF2 was 1.0 decades off, too high in 10, and passes). The 43 full layers' densities were 27% off, which misses. On metals the outcome was right for 42 of 43 molecules that react on heating, and 18 of 27 that leave whole, which misses. Another 5 of its slowest cases hadn't ended. No rate was checked for a precursor of Mo, Ru or Hf, on a native oxide, or for any precursor on a layer. These are calculated steps on ideal slabs, and no forecast of whether or where a film grows, even where the methods agree. A rule that we built on such steps called 22 of 50 published cases of selective deposition rightly (44%), where always saying “no selectivity” gets 25."], "members": [{"member": "bare Ru(0001)", "note": "Mn(EtCp)₂ → C₁₄H₁₇Mn* + H*, by C–H scission. In its product's settled form a further bond (Mn–C) is 162% longer than in the gas, and so has all but parted. The bound molecule comes within 2.0 Å of its periodic image, so its energy includes that contact. The bound molecule has a bond far longer than in the gas (Mn–C, by 64%), so it's only loosely called whole. Its binding, and the barriers that count from it, are those of a molecule that has already opened or partly come apart. ", "r²SCAN+rVV10": 0.26, "rev-vdW-DF2": 0.27, "optB88-vdW": 0.31}]}, {"quantity": "the fastest reaction's effective free-energy barrier G at 250 °C and 10 Pa, in eV, such that its rate for a site is (kT/h) exp(−G/kT)"}]}